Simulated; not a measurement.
{"formula": "Mn2NiGaC", "space_group": "P4/mmm", "property": "magnetocrystalline anisotropy and orbital moments", "method": {"name": "r²SCAN with spin–orbit coupling, in the projected form, by second variation, summed by tetrahedra, without the spins' canting", "program": "dft", "known_error": "On 20 ferromagnetic metals in our tests, given their measured structures and orders, it had the measured easy direction for 16 and the anisotropy constant within a factor of two for 10, but another order can reverse its sign. r²SCAN has no unique form for spins that can tilt. On 60 random magnets with small cells, in the DFT code but with smearing, older PAW data and coarser k-meshes, the spin–orbit part in its multicollinear form, which we trust less, differed from the projected form's by a median of 21%, and had the other sign for 6."}, "notes": ["In the calculated order, spins are opposed in half of the Mn–Mn pairs at 2.78 Å and in all at 3.78 Å. The real crystal's pattern can be another.", "The anisotropy is for 0 K, and includes the dipolar energy. We haven't tested the orbital moments against measurements.", "The remaining notes are on the crystal's structure and ground state.", "r²SCAN can give a metal moments that are too large, or that the real one lacks, and can choose the wrong order."], "structure": {"cell": {"a": 3.927, "c": 3.778}, "sites": [["Mn", "2e", 0, 0.5, 0.5], ["Ni", "1a", 0, 0, 0], ["Ga", "1c", 0.5, 0.5, 0], ["C", "1b", 0, 0, 0.5]], "relaxed_in": "r²SCAN", "starting_structure": "a calculated one from the Alexandria database"}, "values": {"anisotropy_constant_MJ_per_m3": 0.89, "anisotropy_energy_meV_per_magnetic_atom": 0.16, "easy_axis": "c", "direction_is_clear_of_the_k_point_error": true, "orbital_moments_μB": {"spins along c": {"Mn": 0.01, "C": -0.001}, "spins along a": {"Mn": 0.005, "C": 0.002}}}, "ground_state": {"method": "r²SCAN", "program": "dft", "energy_above_hull_meV_per_atom": 114, "magnetic_order": "antiferromagnetic"}, "notes_on_the_results": {"notes": ["Spin–orbit coupling is added to the collinear state by second variation. In r²SCAN the spin moments within atomic spheres are Mn ±2.74; C ±0.19 and 0.00 μB.", "The easy axis is c. Spins at right angles to it, along a, cost 0.162 meV per magnetic atom more, so K = 0.89 MJ/m³, to within about 0.02 from the k-points and how they are summed.", "In meV per magnetic atom, the energy along a less that along c is made of +0.176 from spin–orbit coupling in second variation with smearing, +0.001 from removing the smearing and −0.015 from the dipolar fields between the atoms (without a sample's shape). Half the change in each element's spin–orbit energy is Mn +0.130, Ni +0.067, Ga −0.019, C −0.001. That splits what two elements cause together equally between them, and would add up to the first part if second order were exact.", "Orbital moments are means over a site's atoms, projected on orthogonalised (Löwdin) atomic orbitals, in second variation, and positive where parallel to the atom's spin.", "The dipolar part is summed over the spin density of the run without spin–orbit coupling. It leaves out each atom's field on itself, taking an atom to be all the points that lie nearest to it. With touching spheres as the atoms, it would be −0.003 meV per magnetic atom, in place of −0.015.", "In its projected form, r²SCAN sees the spin density only along the direction that is being tested, so a tilt of the spins away from that direction has no exchange field. Symmetry lets the spins cant when they lie along some of these directions. The projected form leaves out the energy of that canting, which can exceed the whole anisotropy, and reverse its sign.", "The finest k-mesh has 1,728 points. The directions' energies are summed on it by tetrahedra, which have no smearing but converge more slowly with the k-mesh. The density, the spin and orbital moments and the elements' shares have a Gaussian smearing of 0.1 eV. The PAW data and the cutoff, of 528 eV, are the defaults of the DFT code."]}, "run_times": {"this_property": ["r²SCAN single point (20 atoms, 6×6×6 k-mesh, spin-polarised): 58 s on 8 vCPUs (Intel Xeon).", "NumPy and SciPy, dipolar sum over the spin density: 26 s on 8 vCPUs (Intel Xeon).", "r²SCAN single point with force-theorem magnetic anisotropy, continued from the converged state (20 atoms, 6×6×6 k-mesh, 12×12×12 k-mesh for the non-self-consistent bands, spin-polarised): 7.3 min on 8 vCPUs (Intel Xeon).", "Together these used 70 vCPU-minutes."]}}